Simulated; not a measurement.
{"formula": "Y2ScPtGa3Ge2", "space_group": "Amm2", "property": "optical response and colour of a metal", "method": {"name": "r²SCAN", "program": "dft", "known_error": "In our tests on 21 metals, its reflectance near 633 nm missed the measured one by 4 percentage points in the median, but by 19 to 28 in copper, TiN and AuAl₂, and in an earlier test by 38 in VN."}, "notes": ["The spectrum is that of independent particles, without local fields or spin–orbit coupling. The free electrons' damping isn't calculated, but taken as 0.1 eV. The transitions between bands are smeared by 0.1 eV, and their lifetimes, which would smooth peaks and dips, are left out.", "A reflectance is a flat surface's at normal incidence, and the colour is that of its mirror reflection in daylight. They and ε are means over polarisations. The film is free-standing and has that mean ε, and the sunlight is AM1.5G. The sphere is far smaller than the wavelength, and a value for a range is a mean over photon energy.", "The lowest plasmon is taken as the first energy at which ε₁ rises through zero with an ε₂ under 2, or under 5 if that zero is sharp. The strongest peak of energy loss can lie far higher. Over 8 eV ε₁ often grazes zero, so the plasmon can be many eV wide, and another zero could have counted. Its energy hasn't been tested against measurement."], "values": {"unscreened_plasma_energy_of_free_electrons_eV": 3.35, "least_unscreened_plasma_energy_over_polarisations_eV": 3.11, "polarisation_of_plasmon_and_onset": "along c", "lowest_plasmon_eV": 15.11, "interband_onset_eV": null, "reflectance_percent": {"450 nm": 55, "550 nm": 51, "633 nm": 52, "650 nm": 52}, "permittivity_at_633_nm": {"ε1": 6.8, "ε2": 22}, "interband_ε2": {"0.5 eV": 39, "0.75 eV": 21, "1 eV": 15, "1.25 eV": 24, "1.5 eV": 25, "2 eV": 21, "3 eV": 19, "5 eV": 9.0}, "colour_CIELAB": {"L*": 77, "a*": 2, "b*": -3, "C*": 4}, "sunlight_absorbed_by_an_opaque_piece_percent": 47, "daylight_through_a_10_nm_film_percent": 21, "width_of_hyperbolic_range_eV": 0.0, "absorption_of_a_small_sphere_in_water_um2_per_um3": {"400 to 700 nm": 11, "700 to 1350 nm": 4.1}, "mean_interband_ε2_from_800_to_2500_nm": 23}, "structure": {"cell": {"a": 4.166, "b": 11.656, "c": 7.08}, "sites": [["Y", "4d", 0, 0.2061, 0], ["Sc", "2a", 0, 0, 0.3773], ["Pt", "2a", 0, 0, 0.7623], ["Ga", "2b", 0.5, 0, 0.0133], ["Ga", "4e", 0.5, 0.1215, 0.6683], ["Ge", "4e", 0.5, 0.1585, 0.2903]], "relaxed_in": "r²SCAN", "starting_structure": "a calculated one from the Open Quantum Materials Database"}, "ground_state": {"method": "r²SCAN", "program": "dft", "energy_above_hull_meV_per_atom": 14, "magnetic_order": "none"}, "notes_on_the_results": {"notes": ["The free electrons' plasma energy is 3.35 eV (3.1 along a, 3.1 along b and 3.8 along c). The plasmon is given for light polarised along c, where the crystal conducts best. That polarisation's ε₁ first rises through zero at 0.92 eV, but with an ε₂ of 21 that is too damped to count as a plasmon. The lowest zero that is sharp, or has little loss, is the plasmon at 15.11 eV.", "Up to 8 eV, the mean ε₂ of the transitions between bands has a local peak of 25 at 1.4 eV. For light polarised along c, the ε₂ of the transitions between bands is already over 1 at 0.3 eV, the lowest energy that is looked at, so no onset is given. A clear window, in which it stays under 1 just above the plasmon, is looked for only where the plasmon lies under 5 eV.", "At 633 nm, depending on the polarisation, it reflects 51% along a, 49% along b and 55% along c, a contrast of 6 points.", "The absorption of a small sphere of it in water has no strong, clear peak between 0.5 and 5 eV, but rises to 57 μm² per μm³ by 5 eV. The sphere's plasmon needs ε₁ near −3.5 and a small ε₂.", "From 2.63 eV to 3.73 eV, ε₁ is negative for one polarisation and positive for another, and that is the widest of several such stretches. But to count as hyperbolic it has to be larger in size than ε₂ in both, and no such range is 0.05 eV wide. Within that stretch it comes nearest at 3.24 eV, where ε is 5.0 + 14i along a, −3.2 + 18i along b and −5.6 + 15i along c."]}, "run_times": {"this_property": ["r²SCAN single point with independent-particle optics (9 atoms, 336 k-points, 84-point k-mesh for the optics, 132 bands, k·p interpolation between the k-points): 1.7 min on 4 vCPUs (AMD EPYC)."]}}